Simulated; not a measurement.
{"formula": "Y2TiPt9", "space_group": "P4/mmm", "property": "relaxed structure and formation energy", "method": {"name": "r²SCAN", "program": "our DFT code", "known_error": "On alloys and other crystals with few anions or none in our tests, it missed measured formation enthalpies by 0.05 eV per atom and volumes by 1.5% on average. Its competing phases and elements may have used any of our builds. Put on one zero, their energies agreed within 0.13 meV per atom in nine of ten, but about one magnetic run in fifty ended in another state."}, "notes": ["A learned potential took the relaxation's first steps, and DFT finished it. No distortion of lower symmetry was looked for, except any that an order of spins or orbitals brings, so the crystal may be unstable against one.", "The values with spin–orbit coupling rest on a further run, with no atom moved. All the others leave it out. In our tests on six compounds, our DFT code and VASP differed by 0.01 eV per atom on average in the coupling's effect on the formation energy.", "The hull is built from a list of measured and predicted phases of these elements, in the same method. Most of those were relaxed by a learned potential and then loosely by DFT, which in a few left the potential's cell as it was.", "In our tests the cohesive energies of 22 transition metals missed by 0.4 eV per atom on average, and a compound carries its elements' errors in proportion.", "The states at the Fermi level are averaged over about 0.1 eV.", "A label such as Pt1 counts that element's sites, in the structure's order.", "The formation energy is relative to hcp Y (ferromagnetic in r²SCAN, unlike the real metal; the moments lower that metal by about 40 meV per Y atom), ω-Ti (lower in r²SCAN than its usual form) and fcc Pt.", "Our list of phases has no other structure of this formula, so none was compared."], "structure": {"cell": {"a": 4.04, "c": 12.109}, "sites": [["Y", "2g", 0, 0, 0.3298], ["Ti", "1a", 0, 0, 0], ["Pt", "1c", 0.5, 0.5, 0], ["Pt", "2e", 0, 0.5, 0.5], ["Pt", "2h", 0.5, 0.5, 0.3263], ["Pt", "4i", 0, 0.5, 0.1527]], "relaxed_in": "r²SCAN", "before_relaxation": {"source": "a guess, made by putting other elements into a known structure and scaling its cell", "space_group": "P4/mmm", "cell": {"a": 4.067, "c": 12.208}, "sites": [["Y", "2g", 0, 0, 0.3325], ["Ti", "1a", 0, 0, 0], ["Pt", "1c", 0.5, 0.5, 0], ["Pt", "2e", 0, 0.5, 0.5], ["Pt", "2h", 0.5, 0.5, 0.3292], ["Pt", "4i", 0, 0.5, 0.1584]]}}, "values": {"formation_energy_eV_per_atom": -1.018, "energy_above_hull_meV_per_atom": 1, "cohesive_energy_eV_per_atom": 6.36, "band_gap_eV": 0.0, "states_at_fermi_level_per_eV_per_atom": 0.55, "unenhanced_sommerfeld_coefficient_mJ_per_K2_per_mol_of_atoms": 1.3, "density_g_per_cm3": 16.65, "volume_Å3_per_atom": 16.47, "magnetic_order": "none", "formation_energy_with_spin_orbit_eV_per_atom": -0.981, "band_gap_with_spin_orbit_eV": 0.0, "states_at_fermi_level_with_spin_orbit_per_eV_per_atom": 0.63, "dimensions_of_bonding": 3, "is_polar": false, "nearest_neighbours_Å": {"Pt–Pt": 2.74, "Ti–Pt": 2.74, "Y–Pt": 2.86}, "neighbours": {"Y": "12 Pt (4 at 2.86, 4 at 2.89 and 4 at 2.95 Å) [cuboctahedron]", "Ti": "12 Pt (8 at 2.74 and 4 at 2.86 Å) [cuboctahedron]", "Pt1": "8 Pt at 2.74 Å and 4 Ti at 2.86 Å [cuboctahedron]", "Pt2": "8 Pt (4 at 2.86 and 4 at 2.92 Å) and 4 Y at 2.89 Å [cuboctahedron]", "Pt3": "4 Y at 2.86 Å and 8 Pt at 2.92 Å [cuboctahedron]", "Pt4": "2 Ti at 2.74 Å, 8 Pt (2 at 2.74, 4 at 2.86 and 2 at 2.92 Å) and 2 Y at 2.95 Å [cuboctahedron]"}, "shortest_distances_of_other_pairs_Å": {"Y–Ti": 3.99}, "lowest_mixture_of_other_formulas": [{"formula": "YTiPt6", "space_group": "P4/mmm", "share_of_atoms": 0.667, "formation_energy_eV_per_atom": -1.001, "structure_is_from": "Alexandria"}, {"formula": "YPt3", "space_group": "Pm-3m", "share_of_atoms": 0.333, "formation_energy_eV_per_atom": -1.057, "structure_is_from": "the Materials Project"}], "energy_above_that_mixture_meV_per_atom": 1}, "notes_on_the_results": {"notes": ["No lower state came from starting with parallel spins."]}, "run_times": {"relaxation_and_ground_state": ["The learned potential PET-MAD, first guess at the structure, which DFT may not use (12 atoms): 13 s on 4 vCPUs (AMD EPYC).", "Our DFT code, r²SCAN single point, 5 runs (12 atoms): from 8 s (144 k-points, light settings) to 17 s (432 k-points) on 4 vCPUs (AMD EPYC), summing to 63 s.", "Our DFT code, r²SCAN relaxation (12 atoms, 243 k-points, 5 steps): 10 s on 16 vCPUs (Intel Xeon).", "Our DFT code, r²SCAN single point with band energies (12 atoms, 256 k-points, bands at 115 k-points): 10 s on 16 vCPUs (Intel Xeon).", "Our DFT code, r²SCAN single point with density of states (12 atoms, 147 k-points, 1,176-point k-mesh for the density of states): 16 s on 16 vCPUs (Intel Xeon).", "Our DFT code, r²SCAN+SOC single point with density of states (12 atoms, 147 k-points, 1,176-point k-mesh for the density of states): 48 s on 16 vCPUs (Intel Xeon).", "Together these used 27 vCPU-minutes."]}}